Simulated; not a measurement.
{"formula": "CsPbRhF6", "space_group": "Imma", "property": "electric field gradients and quadrupole couplings", "method": {"name": "r²SCAN", "program": "dft", "known_error": "In our tests on 74 crystals, 83 quadrupole couplings of various elements lay typically 10% from the measured ones, and within 25% four times in five, though small ones can be far off."}, "notes": ["The gradients are for atoms at rest. Vzz is the tensor's principal value of largest size. A coupling is the size of eQVzz/h, for the isotope's tabulated quadrupole moment Q (Stone, IAEA, INDC(NDS)-0833, 2021). A site's number counts its element's sites in the structure's order.", "Spin–orbit coupling is left out, which can move the gradients at and beside Pb. In our tests it moved some heavy elements' by next to nothing, and Bi's in Bi₂Se₃ by over half.", "We haven't compared a gradient at Pb with measurement, so the known error doesn't cover it.", "The remaining notes are on the crystal's structure and ground state.", "In our tests on compounds of Rh, Ir, Pd, Pt or Au with oxygen or a halogen, the gap in r²SCAN was typically 30 to 50% narrower than HSE06's, which may itself be too wide."], "caution": "The crystal's structure or ground state is in some doubt; see the notes after the results.", "values": {"sites": {"Cs": {"Vzz_1e21_V_per_m2": 5.92, "asymmetry": 0.14, "Vzz_axis": "along a", "isotope": "133Cs", "quadrupole_coupling_size_MHz": 0.491, "highest_NQR_line_MHz": 0.105}, "Pb": {"Vzz_1e21_V_per_m2": -19.2, "asymmetry": 0.72}, "Rh": {"Vzz_1e21_V_per_m2": 10.3, "asymmetry": 0.12}, "F1": {"Vzz_1e21_V_per_m2": 15.6, "asymmetry": 0.54}, "F2": {"Vzz_1e21_V_per_m2": 2.99, "asymmetry": 0.52}, "F3": {"Vzz_1e21_V_per_m2": 14.4, "asymmetry": 0.22}}}, "structure": {"cell": {"a": 7.476, "b": 8.265, "c": 10.587}, "sites": [["Cs", "4e", 0, 0.25, 0.5996], ["Pb", "4a", 0, 0, 0], ["Rh", "4c", 0.25, 0.25, 0.25], ["F", "4e", 0, 0.25, 0.1856], ["F", "4e", 0, 0.25, 0.8853], ["F", "16j", 0.2829, 0.0802, 0.1205]], "relaxed_in": "r²SCAN", "starting_structure": "a calculated one from the Alexandria database"}, "ground_state": {"method": "r²SCAN", "program": "dft", "energy_above_hull_meV_per_atom": 19, "magnetic_order": "none"}, "notes_on_the_results": {"notes": ["The remaining notes are on the crystal's structure and ground state.", "The crystal's relaxation moved far from the starting structure."]}, "run_times": {"this_property": ["r²SCAN single point with electric field gradients (18 atoms, 5×5×5 k-mesh): 23 s on 4 vCPUs (Intel Xeon)."]}}